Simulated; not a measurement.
{"formula": "Tl3Mn2SnF9", "space_group": "P-3m1", "property": "magnetic ordering temperature, exchange couplings and magnons", "method": {"name": "r²SCAN+U (U = 1.7 eV on Mn) fit to collinear orders' energies, with a classical Monte Carlo", "program": "The DFT code and UppASD 6.0.2", "known_error": "On oxides and fluorides with a U it was mostly too low, and came within a quarter of the measured ordering temperature for 7 of 9 in our first test but only 1 of 11 in a second, where it gave 0.1 to 2 times the measured one, and it was far too high for a ferromagnetic iodide."}, "notes": ["The couplings are from the energies of collinear orders, with the relaxed crystal held. 12 runs were made, in cells of up to 30 atoms. The k-meshes have 18 to 36 points.", "The magnons are from linear spin-wave theory without anisotropy.", "The Curie–Weiss temperature is much rougher than an ordering temperature, and can have the wrong sign where couplings compete.", "A coupling's neighbours are the number of such pairs that an atom of its first site has, on average.", "With the same couplings, quantum spins S would have mean-field and Curie–Weiss temperatures (S + 1)/S times as large as these classical ones.", "With a U the couplings and magnons may still be too strong. Classical spins order too low, which can hide that in the temperature.", "The values leave out spin–orbit coupling.", "The remaining notes are on the crystal's structure and ground state.", "In our tests on five chlorides and bromides, the gap in r²SCAN with a U was up to 1.5 eV too narrow. We have tested no fluoride, whose gap may be several eV too narrow.", "With spin–orbit coupling a gap in r²SCAN+U is usually too narrow, so it needn't be nearer the real one than the gap without.", "r²SCAN+U can choose the wrong magnetic order, or give one to a crystal that really has none."], "caution": "Some of these results are doubtful; see the notes after them.", "structure": {"cell": {"a": 6.123, "c": 7.779}, "sites": [["Tl", "1a", 0, 0, 0], ["Tl", "2d", "1/3", "2/3", 0.3047], ["Mn", "2d", "1/3", "2/3", 0.8445], ["Sn", "1b", 0, 0, 0.5], ["F", "3e", 0.5, 0, 0], ["F", "6i", 0.1715, 0.8285, 0.6918]], "relaxed_in": "r²SCAN+U (U = 1.7 eV on Mn)", "starting_structure": "a calculated one from the Alexandria database"}, "values": {"neel_temperature_K": 27, "mean_field_temperature_K": 45, "curie_weiss_temperature_K": -45, "model_keeps_the_order": true, "magnon_bandwidth_meV": 4.6, "fastest_magnon_speed_km_per_s": 1.8, "mean_spins_with_what_they_induce_μB": {"Mn": 5.0}, "chief_couplings": [{"pair": "Mn–Mn", "distance_Å": 4.28, "neighbours": 3, "spins": "opposed", "J_meV": -3.48}, {"pair": "Mn–Mn", "distance_Å": 6.42, "neighbours": 3, "spins": "opposed", "J_meV": -0.37}]}, "ground_state": {"method": "r²SCAN+U", "program": "dft", "energy_above_hull_meV_per_atom": 59, "magnetic_order": "antiferromagnetic"}, "notes_on_the_results": {"notes": ["They are fitted to E = −Σ J e·e over pairs of unit vectors, so a positive J favours parallel spins. There are 5 couplings, out to 7.8 Å, which take in those of longer bonds. Of the couplings, 3 are too small to tell from none, and taken as none. The fit misses the energies by 0.60 meV per spin, where those energies span 12 meV per spin. So large a misfit could hide weak couplings that matter, so the results are rough.", "All of one atom's couplings add up to: Mn +11.6 meV. In such a sum each counts as positive where it favours this order. In the model, parallel spins lie 12 meV per spin above this order, with the structure held.", "In the model this order is stable against every small turn, so no spiral, canting or other order lies lower."]}, "run_times": {"this_property": ["r²SCAN+U single point, 2 runs (15 atoms, 36 k-points, spin-polarised): 16 to 23 s each on 4 vCPUs (Intel Xeon).", "r²SCAN+U single point, 10 runs (30 atoms, spin-polarised): from 11 s to 25 s (both of those: 18 k-points) on 16 vCPUs (Intel Xeon), summing to 2.5 min.", "UppASD, classical Heisenberg Monte Carlo temperature scan with the model's ground state and spin waves (2 spins and 6 couplings per cell, supercells of some thousands of spins): 17 s on 16 vCPUs (AMD EPYC).", "Together these used 47 vCPU-minutes."]}}